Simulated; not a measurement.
{"formula": "Fe3Ir8", "space_group": "C2/m", "property": "surface energy and work function", "of": {"face": "(1 1 3)", "termination": "Fe3Ir8, with Fe3Ir8 at 2.20 Å beneath it as cut"}, "method": {"name": "r²SCAN on a slab", "program": "dft", "known_error": "In our r²SCAN tests on four faces of Fe and Ni, work functions were 0.25 to 1.0 eV too low, and Fe's mean surface energy matched measurement; other magnets' are untested."}, "notes": ["Those differ slightly, which adds to the error of any difference between the runs, and can by itself fail a check.", "The slab was started in the crystal's magnetic order, and no other was tried at the face.", "The surface stress is rough: in our test on one face of a metal, it went from 0.8 to 1.9 N/m with the mesh and the thickness.", "The moments are sizes, for each element's outermost atoms, however deep those lie. Each is within a sphere whose radius is about 0.4 of its atom's shortest bond, so a change in that bond at the face changes the value by that alone.", "The cut breaks 23.3 Fe–Ir (2.68 to 2.70 Å), 23.3 Ir–Ir (2.67 to 2.70 Å) and 1.5 Fe–Fe (2.69 Å) bonds per nm², for the two new faces together.", "The slab is bare and stoichiometric. A learned potential (PET-OMat) chose its cut and starting positions, from which r²SCAN relaxed it. A reconstruction may have been missed, and no other thickness was tried.", "The values leave out spin–orbit coupling.", "The remaining notes are on the crystal's structure and ground state.", "r²SCAN puts the magnetic metals Cr, Fe and Co too low in energy beside many of their compounds, so one that has been made can seem unstable, most of all where that element is among its competing phases.", "r²SCAN can give a metal moments that are too large, or that the real one lacks, and can choose the wrong order."], "structure": {"cell": {"a": 8.487, "b": 3.79, "c": 9.718, "beta": 105.17}, "sites": [["Fe", "2a", 0, 0, 0], ["Fe", "4i", 0.0889, 0, 0.637], ["Ir", "4i", 0.1824, 0, 0.2736], ["Ir", "4i", 0.2735, 0, 0.909], ["Ir", "4i", 0.3629, 0, 0.5448], ["Ir", "4i", 0.4544, 0, 0.1819]], "relaxed_in": "r²SCAN", "starting_structure": "a calculated one from the Alexandria database", "slab": {"atoms": 55, "thickness_A": 11.0, "surface_cell": {"a": 4.65, "b": 14.96, "gamma": 98.9}}}, "values": {"surface_energy_J_per_m2": 2.31, "work_function_eV": 5.22, "tensile_surface_stress_averaged_over_directions_N_per_m": 3.6, "outer_atoms_move_out_from_slab_middle_A": {"Fe": 0.0, "Ir": -0.06}, "moment_within_spheres_of_topmost_atoms_μB": {"Fe": 3.34}, "their_moment_within_spheres_in_the_crystal_μB": {"Fe": 3.15}}, "ground_state": {"method": "r²SCAN", "program": "dft", "energy_above_hull_meV_per_atom": 27, "magnetic_order": "ferrimagnetic"}, "run_times": {"this_property": ["The learned potential PET-OMat, first guess at the structure, which DFT may not use (11 atoms): 11 s on 4 vCPUs (Intel Xeon).", "The learned potential PET-OMat, screening and relaxations of candidate slabs, 3 runs (at most 96 atoms): from 18 s (1 face) to 2.2 min (20 faces) on 16 vCPUs, summing to 3.0 min.", "r²SCAN relaxation in a fixed cell, 2 runs (spin-polarised, cell with vacuum): 3.4 min (66 atoms, 20 k-points, 5 steps) and 4.0 min (55 atoms, 24 k-points, 6 steps) on 16 vCPUs (AMD EPYC).", "r²SCAN single point, 3 runs (spin-polarised): from 55 s (11 atoms, 1,470 k-points) to 4.3 min (55 atoms, 48 k-points, cell with vacuum) on 16 vCPUs (AMD EPYC), summing to 9.0 min.", "r²SCAN single point, 2 runs (11 atoms, 1,440 k-points, spin-polarised): 74 s to 2.6 min each on 16 vCPUs (AMD EPYC).", "r²SCAN relaxation in a fixed cell (55 atoms, 24 k-points, spin-polarised, cell with vacuum, 5 steps): 8 s on one H100 GPU.", "r²SCAN single point (55 atoms, 48 k-points, spin-polarised, cell with vacuum): 40 s on one H100 GPU.", "Together these used 6.2 vCPU-hours and 48 s of an H100.", "These runs were for 3 cuts of its faces together."]}}